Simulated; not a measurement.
{"formula": "SrPt2Al", "space_group": "Pnma", "property": "Bader charges", "method": {"name": "r²SCAN, with Bader's analysis of the density", "program": "our DFT code", "known_error": "In our tests on over 100 crystals, our DFT code's and VASP's mean charges of an element differed by 0.01 e in the median, and by about 0.3 e at most, in perchlorates, where our DFT code's match a calculation with all the electrons."}, "notes": ["Sites are numbered by element in the order of the structure's list, and are given only where an element's atoms differ by 0.05 e or more.", "A Bader charge is not an oxidation state: in a salt it's usually smaller, and in an alloy it also counts how the atoms share the space.", "Our own script averages the atoms' charges, and gives any maximum of the density on a bond between two like atoms of a non-metal or metalloid to those atoms.", "Electrons between the atoms, as in an electride, count as an atom's unless the density has a maximum there.", "The values leave out spin–orbit coupling."], "values": {"mean_charges_e": {"Sr": 1.43, "Pt": -1.72, "Al": 2.0}, "charges_of_unlike_sites_e": {"Pt1": -1.59, "Pt2": -1.84}, "mean_basin_volumes_Å3": {"Sr": 18.0, "Pt": 30.1, "Al": 6.6}}, "structure": {"cell": {"a": 7.505, "b": 4.288, "c": 10.552}, "sites": [["Sr", "4c", 0.1398, 0.25, 0.1296], ["Pt", "4c", 0.1607, 0.25, 0.8058], ["Pt", "4c", 0.193, 0.25, 0.4276], ["Al", "4c", 0.4847, 0.25, 0.8929]], "relaxed_in": "r²SCAN", "starting_structure": "a calculated one from the Alexandria database"}, "ground_state": {"method": "r²SCAN", "program": "our DFT code", "energy_above_hull_meV_per_atom": 41, "magnetic_order": "none"}, "notes_on_the_results": {"notes": ["The remaining notes are on the crystal's structure and ground state.", "Another structure of this formula, one built by analogy with a form of SrPdPt₂, in space group R-3m, lies 35 meV per atom below the crystal."]}, "run_times": {"this_property": ["Our DFT code, r²SCAN single point with Bader charges (16 atoms, 270 k-points): 17 s on 16 vCPUs (Intel Xeon)."]}}